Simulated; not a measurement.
{"formula": "Ba3HfF10", "space_group": "Cmcm", "property": "band gap under pressure", "method": {"name": "r²SCAN, from cells of slightly less and more volume with the shape and atoms relaxed, at 0 K", "program": "dft", "known_error": "In our tests of r²SCAN on nine mostly stiff crystals without moments, the gap's dE/d ln V was on average 1.0 eV from the measured one and its dE/dP 7 meV per GPa, though a soft crystal's error per GPa can be many times that."}, "notes": ["The slopes leave out spin–orbit coupling, which can change them.", "The remaining notes are on the crystal's structure and ground state.", "The gap of a halide in r²SCAN is typically 25 to 35% too narrow, by our tests."], "caution": "Some of these results are doubtful; see the notes after them.", "structure": {"cell": {"a": 10.964, "b": 13.302, "c": 6.084}, "sites": [["Ba", "4c", 0, 0.1117, 0.25], ["Ba", "8g", 0.2133, 0.3884, 0.25], ["Hf", "4c", 0, 0.68, 0.25], ["F", "8e", 0.1387, 0, 0], ["F", "8f", 0, 0.3976, 0.0394], ["F", "8g", 0.1621, 0.5961, 0.25], ["F", "16h", 0.1165, 0.2315, 0.5412]], "relaxed_in": "r²SCAN", "starting_structure": "a guess, made by putting other elements into another crystal's structure, and relaxing or resizing it with learned potentials"}, "values": {"gap_slope_with_pressure_meV_per_GPa": 17.9, "gap_slope_with_log_volume_eV": -1.18, "least_direct_gap_slope_with_log_volume_eV": null, "hydrostatic_bulk_modulus_GPa": 65.6}, "ground_state": {"method": "r²SCAN", "program": "dft", "energy_above_hull_meV_per_atom": 4, "band_gap_eV": 7.41, "band_gap_with_spin_orbit_eV": 7.4, "magnetic_order": "none"}, "notes_on_the_results": {"notes": ["With 2% less and more volume (steps of 0.02 in ln V), and the shape and atoms relaxed, the pressure changes by +1.38 and −1.24 GPa, which is a bulk modulus of 65.6 GPa. Each 1% of volume changes a by 0.30%, b by 0.38% and c by 0.32%.", "The r²SCAN gap changes by +20 meV when squeezed and by −27 meV when stretched, so dE/d ln V is −1.18 eV and dE/dP is 17.9 meV per GPa.", "The least direct gap changes by +14 meV when squeezed and by −23 meV when stretched. Those make no single slope. The squeezed side alone gives a dE/d ln V of −0.71 eV and the stretched side −1.13, and neither counts as a result."]}, "run_times": {"this_property": ["r²SCAN relaxation in a fixed cell, 6 runs (28 atoms, 90 k-points): from 21 s (1 step) to 63 s (5 steps) on 16 vCPUs, summing to 4.0 min.", "r²SCAN single point with band energies, 3 runs (28 atoms, 24 k-points, bands at 25 k-points): 18 to 20 s each on 16 vCPUs (Intel Xeon), summing to 58 s.", "Together these used 79 vCPU-minutes."]}}